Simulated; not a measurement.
{"formula": "Cu3Ga3Te4Se2", "space_group": "C2", "property": "point defect", "of": {"defect": "Cu vacancy", "site": ["Cu", "4c", 0.0363, 0, 0.2854]}, "method": {"name": "HSE06 supercell at one k-point, with the atoms held where r²SCAN+rVV10 left them after a search in PBEsol, and corrected for its size", "program": "VASP 6.6.1, with our DFT code for the band gap and the permittivities, and pydefect 0.10.1 for the correction", "known_error": "This sort of defect wasn't checked systematically, but donors' levels deeper than 0.1 eV were 0.3 eV from measured ones on average, and anion vacancies' 0.5 eV."}, "notes": ["A shallow level's depth isn't the hybrid's own, since the model takes its mass and permittivity from the study in r²SCAN.", "The remaining notes are on the crystal's structure and ground state.", "r²SCAN+rVV10 puts Cu's and Ag's filled d levels too high, so such a compound's gap is typically 0.6 to 1.1 eV too narrow, and can close.", "With spin–orbit coupling a gap in r²SCAN+rVV10 is usually too narrow, so it needn't be nearer the real one than the gap without."], "caution": "Some of these results are doubtful; see the notes after them.", "structure": {"cell": {"a": 35.382, "b": 5.875, "c": 5.86, "beta": 99.27}, "sites": [["Cu", "4c", 0.0363, 0, 0.2854], ["Cu", "4c", 0.1253, 0.5145, 0.3844], ["Cu", "4c", 0.2057, 0.5201, 0.9399], ["Ga", "4c", 0.0385, 0.498, 0.7887], ["Ga", "4c", 0.1246, 0.9961, 0.865], ["Ga", "4c", 0.2066, 0.9907, 0.4686], ["Te", "4c", 0.0812, 0.2501, 0.5629], ["Te", "4c", 0.0811, 0.7529, 0.0913], ["Te", "4c", 0.1663, 0.2633, 0.1652], ["Te", "4c", 0.2499, 0.2538, 0.7637], ["Se", "2a", 0, 0.2501, 0], ["Se", "2b", 0, 0.7478, 0.5], ["Se", "4c", 0.1649, 0.7494, 0.6637]], "relaxed_in": "r²SCAN+rVV10", "starting_structure": "a calculated one from the Materials Project"}, "values": {"host_band_gap_eV": 1.31, "stable_charges": [0, -1], "transition_levels": [{"charges": "0/-1", "above_valence_band_eV": 0.03, "below_conduction_band_eV": 1.28, "kind": "shallow acceptor"}]}, "ground_state": {"method": "r²SCAN+rVV10", "program": "our DFT code", "energy_above_hull_meV_per_atom": 17, "magnetic_order": "none"}, "notes_on_the_results": {"notes": ["Charges from +1 to −1 were calculated, in a supercell of 96 atoms whose images lie 11.7 Å apart. There, at one mean-value k-point, away from Γ, VASP relaxed eight defect structures with PBEsol, and then, with r²SCAN+rVV10, the best at each charge that the defect held. A relaxation stops, often at its first step in the second functional, once it is predicted to gain under 4 meV more in the first or 8 meV in the second, and that gain is counted. One that runs out of steps may have up to 50 meV left. The size correction (after Kumagai and Oba) uses a static permittivity of 12.6 to 13.5 by axis. Of three sites it is on the one that is lowest at a charge of −1, by 0.04 and 0.06 eV in PBEsol. Its other charges were started only there, and on another site its levels may differ.", "VASP then ran HSE06 on two of the defect's structures and on the perfect cell, with the atoms held. Those are the states that were stable in r²SCAN or might become so, and the hybrid hasn't tested any other charge. The valence-band top is the perfect cell's highest level, moved by r²SCAN's step from its k-point to the true top, and the gap of 1.3 eV is HSE06's by our DFT code. These values leave out spin–orbit coupling, which narrows the ground state's gap by 0.13 eV.", "As the Fermi level rises through the gap, the defect's charge goes from 0 to −1. (0/−1) is shallow: no deeper state of its hole was found, and a hydrogen-like model with a calculated band mass of 0.36 free-electron masses binds it by roughly 0.029 eV. No positive state was found to be stable in the gap.", "Counting from the valence-band top, the study from r²SCAN+rVV10's energies, in the same gap, has (0/−1) shallow, about 0.029 eV from the valence-band top by a hydrogen-like model.", "At a charge of −1, its 2 nearest Se (at first 2.44 Å away) move by under 0.05 Å on average, and its 2 nearest Te (at first 2.55 Å away) move about 0.2 Å inwards.", "In HSE06 some of the charge is in a band at a charge of 0, so that state is left out.", "These further numbers aren't settled. A state at a charge of 0 isn't counted, since some of the charge is in a band. If it is counted, then by HSE06's own states, at 0 and −1, (0/−1) lies 0.01 eV inside the valence band. The energy of so spread a hole depends on the cell. At its one k-point, the perfect crystal's highest filled level lies 0.16 eV below the valence-band top, and the hole gains up to 0.05 eV by exchange with itself.", "The remaining notes are on the crystal's structure and ground state.", "The ground state's band edges weren't searched for again with spin–orbit coupling, so its gap with that may be too wide."]}, "run_times": {"this_property": ["Our DFT code, r²SCAN single point (24 atoms, 20 k-points): 29 s on 4 vCPUs (AMD EPYC 9R45).", "Our DFT code, r²SCAN single point (24 atoms, 80 k-points): 26 s on 16 vCPUs (AMD EPYC).", "Our DFT code, r²SCAN single point with band energies, 3 runs (24 atoms): from 54 s (35 k-points, bands at 4 k-points) to 5.1 min (42 k-points, bands at 62 k-points) on 4 vCPUs (Intel Xeon), summing to 7.1 min.", "Our DFT code, HSE06 single point with band energies (24 atoms, 25 k-points, bands at 1 k-point): 7.7 min on 32 vCPUs (Intel Xeon).", "Our DFT code, r²SCAN DFPT Γ-point phonons, permittivity and Born charges with their ground state (24 atoms, 80 k-points, further k-points of its own for the field's response): 12 min on 16 vCPUs (AMD EPYC).", "pydefect, finite-size charge corrections, 8 runs: 2 to 4 s each on 4 vCPUs (Intel Xeon), summing to 19 s.", "Its runs, timed or not, include those on the perfect crystal, and the semilocal search for the defect's structures."]}}